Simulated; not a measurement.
{"material": "amorphous Sb₂₈Si₂₇Se₃₅Te₁₀", "family": "infrared chalcogenide glasses", "design": {"base": "Se", "second": "Sb", "second_percent": 28, "third": "Te", "third_percent": 10, "fourth": "Si", "fourth_percent": 27}, "nominal_atomic_percent": {"Sb": 28.0, "Se": 35.0, "Si": 27.0, "Te": 10.0}, "method": "One cell of this glass, which learned potentials quenched from the melt and DFT then relaxed. One cell's values scatter about the glass's. The melts were cooled under a load, which was chosen to bring six trial glasses near their measured densities. So fast a quench leaves more disorder than a real glass has, and the composition may really crystallise or unmix. VASP then calculated the cells in r²SCAN+rVV10 at one k-point, without spin. A cell counts as relaxed if no force is over 0.15 eV/Å. A learned potential proposes how the ions follow a strain or a field, and directions in which it slides are pinned. That can leave one cell's modulus a fifth too high. The moduli are Voigt's averages, an upper bound. Neighbours are counted within 0.4 Å of the sum of their covalent radii but not across four-membered rings, and their means are over the atoms. The mean bond length averages each kind of bond's median. The formation energy is from the elements' crystals and molecules, whose runs had their own cutoff and k-meshes, with no correction. The electrons' responses are plain r²SCAN's. The spectrum is of independent electrons on a finer mesh, with the empty bands raised by HSE06's shift. Tauc's line is fitted where α is 100,000 to 400,000 per cm. The index is at 1550 nm, from that spectrum alone. The index leaves out the defects' absorption, below the Tauc gap or under 0.25 eV in r²SCAN. A nearly gapless cell's index can be a fifth from the others'.", "check_against_measurements": {"summary": "Against measurements on chalcogenide films and glasses, this method's mean error, and its root-mean-square error in a change, were: density 3% low and 4% (32 cases, and 1 with no value); Young's modulus 14% low and 20% (32 cases); index 7% high and 11% (18 cases); dielectric constant κ 4% high and 24% (8 cases, and 2 with no value); Tauc gap 22% low and 29% (27 cases). Over amorphous materials of all sorts, they were 1% high and 2% for 50 bond lengths, and 1% high and 13% for 53 coordination numbers. Between like materials the Tauc gap did no better than predicting no change. There were too few cases to judge dielectric constant κ. No formation energy or thermal conductivity was compared.", "properties": {"density": {"bar": "met", "least_change_taken_as_resolved": "10%"}, "Young's modulus": {"bar": "missed, with an error in a change of 20%, against a bar of 13% and 44% for predicting no change", "least_change_taken_as_resolved": "22%"}, "refractive index": {"bar": "missed, with an error in a change of 11%, against a bar of 3.5% and 22% for predicting no change", "least_change_taken_as_resolved": "13%"}, "mean bond length": {"bar": "missed, with an error in a change of 2.7% among films, against a bar of 2% and 22% for predicting no change", "least_change_taken_as_resolved": "4%"}, "mean coordination number": {"bar": "missed, with an error in a change of 13% (15% among films), against a bar of 10% and 69% for predicting no change", "least_change_taken_as_resolved": "17%"}}, "failed": {"Tauc gap, between like materials": "an error in a change of 29%, against a bar of 9% and 24% for predicting no change"}}, "atoms_in_the_cell": {"Sb": 28, "Se": 35, "Si": 27, "Te": 10}, "density_g_per_cm3": 4.517, "youngs_modulus_gpa": 26.405, "mean_coordination": 2.84, "mean_bond_length_angstrom": 2.535, "formation_energy_ev_per_atom": -0.128, "refractive_index": 3.7, "tauc_gap_ev": 0.818, "bulk_modulus_gpa": 19.35, "shear_modulus_gpa": 10.375, "hse06_gap_between_levels_at_gamma_ev": 0.685, "failures": ["It gave no response to a field. Its ε∞ was very uneven or far too large, as a level in the gap can make it, and is left out."], "structure_from_the_learned_potential": {"cubic_cell_side_angstrom": 14.403, "positions_angstrom": {"Sb": [[10.037, 2.764, 1.804], [11.807, 5.007, 0.471], [0.59, 6.777, 4.063], [7.476, 10.331, 3.993], [9.116, 13.912, 1.794], [11.144, 7.141, 2.487], [14.333, 6.85, 6.847], [11.3, 10.514, 14.285], [12.738, 2.9, 12.876], [11.508, 7.266, 6.592], [2.011, 11.603, 9.969], [3.112, 2.078, 0.076], [3.339, 9.167, 1.728], [6.786, 8.049, 2.225], [9.743, 1.87, 8.86], [9.089, 13.53, 12.013], [4.89, 6.933, 4.128], [8.47, 1.788, 6.255], [13.465, 5.012, 10.332], [13.676, 9.22, 3.324], [10.612, 13.329, 4.181], [12.17, 9.92, 5.68], [1.659, 9.203, 7.347], [1.924, 9.318, 4.351], [13.576, 4.047, 7.525], [12.461, 10.74, 11.593], [10.67, 5.571, 10.556], [8.02, 13.334, 5.512]], "Se": [[2.874, 4.53, 9.134], [2.706, 4.45, 5.535], [8.717, 9.699, 7.6], [7.639, 10.508, 0.051], [11.954, 5.704, 4.479], [14.125, 11.923, 8.69], [4.858, 7.931, 9.473], [1.963, 0.437, 9.326], [6.951, 5.354, 11.398], [14.031, 4.376, 1.856], [7.656, 8.872, 11.222], [0.493, 1.524, 3.896], [6.563, 4.765, 0.596], [1.216, 9.084, 10.424], [12.874, 0.367, 10.766], [1.185, 9.162, 0.283], [1.793, 13.086, 1.614], [8.581, 6.406, 5.387], [4.247, 10.323, 12.085], [5.301, 0.59, 2.607], [6.639, 3.491, 3.899], [9.55, 6.733, 13.812], [11.099, 8.133, 9.885], [13.227, 11.816, 1.099], [3.106, 6.677, 12.46], [13.252, 1.24, 0.641], [1.394, 12.743, 12.257], [5.518, 13.582, 13.649], [0.734, 12.698, 5.27], [5.348, 8.606, 6.077], [4.375, 0.93, 6.299], [10.395, 12.825, 8.585], [13.088, 0.809, 7.276], [3.237, 4.335, 1.381], [6.059, 4.744, 7.382]], "Si": [[14.179, 14.16, 9.026], [6.864, 3.06, 11.58], [1.709, 3.541, 7.422], [13.524, 13.023, 12.161], [3.867, 5.382, 7.269], [1.256, 4.958, 0.44], [7.494, 11.877, 1.893], [9.326, 9.582, 9.827], [0.496, 0.461, 5.92], [10.238, 11.654, 10.576], [10.425, 12.959, 14.158], [7.137, 12.112, 12.897], [8.43, 11.979, 7.744], [6.577, 5.351, 5.249], [3.99, 14.214, 4.331], [6.344, 10.772, 11.152], [3.326, 8.462, 11.064], [8.122, 5.125, 13.365], [8.055, 4.399, 2.321], [8.7, 6.531, 3.094], [1.757, 14.013, 3.671], [3.62, 11.735, 2.127], [1.216, 7.06, 13.776], [2.254, 1.288, 7.186], [5.477, 12.961, 1.455], [3.774, 7.709, 7.459], [12.641, 13.64, 14.217]], "Te": [[4.455, 2.407, 11.988], [10.755, 2.111, 4.565], [13.256, 7.09, 12.994], [10.332, 10.339, 3.541], [9.818, 4.574, 8.071], [6.183, 12.18, 9.027], [6.993, 1.628, 9.547], [4.391, 11.737, 4.586], [8.992, 2.72, 12.999], [1.121, 3.429, 12.704]]}}, "structure_relaxed_by_dft": {"cubic_cell_side_angstrom": 14.45, "positions_angstrom": {"Sb": [[10.103, 2.846, 1.749], [11.766, 5.091, 0.458], [0.536, 6.841, 4.163], [7.456, 10.37, 4.01], [9.102, 13.987, 1.769], [11.169, 7.07, 2.594], [14.414, 6.974, 7.003], [11.326, 10.523, 14.324], [12.751, 2.514, 13.245], [11.592, 7.378, 6.633], [2.064, 11.689, 9.944], [3.14, 1.942, 0.089], [3.331, 9.223, 1.801], [6.823, 8.067, 2.22], [9.746, 1.995, 8.976], [9.188, 13.571, 12.057], [4.856, 6.89, 4.015], [8.543, 1.807, 6.291], [13.421, 4.688, 10.508], [13.527, 9.091, 3.213], [10.615, 13.415, 4.179], [12.279, 9.974, 5.626], [1.75, 9.32, 7.289], [1.757, 9.471, 4.282], [13.532, 4.103, 7.718], [12.592, 10.811, 11.677], [10.692, 5.607, 10.727], [8.048, 13.404, 5.573]], "Se": [[2.844, 4.571, 9.158], [2.569, 4.474, 5.574], [8.834, 9.739, 7.647], [7.644, 10.54, 0.029], [11.977, 5.692, 4.638], [14.188, 11.91, 8.718], [4.966, 7.933, 9.404], [1.937, 0.448, 9.322], [7.006, 5.367, 11.431], [14.035, 4.517, 1.785], [7.76, 8.945, 11.26], [0.5, 1.611, 3.923], [6.532, 4.751, 0.591], [1.346, 9.117, 10.379], [13.011, 0.433, 10.809], [1.194, 9.006, 0.286], [1.787, 13.175, 1.58], [8.532, 6.405, 5.427], [4.343, 10.367, 12.058], [5.32, 0.606, 2.593], [6.681, 3.464, 3.886], [9.383, 6.949, 13.984], [11.233, 8.155, 9.964], [13.269, 11.773, 1.132], [3.341, 6.694, 12.446], [13.362, 1.107, 0.946], [1.44, 12.792, 12.283], [5.591, 13.658, 13.677], [0.681, 12.775, 5.188], [5.322, 8.583, 5.961], [4.33, 0.977, 6.293], [10.501, 12.873, 8.62], [13.081, 0.779, 7.258], [3.117, 4.127, 1.517], [5.956, 4.66, 7.306]], "Si": [[14.191, 14.167, 9.004], [6.903, 3.076, 11.682], [1.626, 3.538, 7.483], [13.62, 13.137, 12.222], [3.804, 5.403, 7.262], [1.284, 4.881, 0.358], [7.502, 11.915, 1.877], [9.469, 9.618, 9.877], [0.44, 0.468, 5.911], [10.375, 11.697, 10.621], [10.497, 13.001, 14.231], [7.203, 12.164, 12.912], [8.534, 12.021, 7.776], [6.538, 5.343, 5.208], [3.954, 14.317, 4.314], [6.43, 10.828, 11.147], [3.454, 8.485, 11.023], [8.111, 5.254, 13.454], [8.059, 4.423, 2.295], [8.703, 6.535, 3.138], [1.725, 14.126, 3.641], [3.607, 11.806, 2.111], [1.397, 6.969, 13.687], [2.194, 1.282, 7.183], [5.481, 13.006, 1.432], [3.795, 7.735, 7.434], [12.741, 13.654, 14.334]], "Te": [[4.415, 2.63, 12.123], [10.786, 2.187, 4.612], [13.597, 7.058, 12.652], [10.3, 10.526, 3.584], [9.743, 4.7, 8.244], [6.251, 12.2, 9.009], [6.98, 1.662, 9.626], [4.346, 11.837, 4.578], [9.121, 2.88, 13.027], [1.081, 3.197, 12.784]]}}, "run_times": ["melt and quench on a learned NEP in LAMMPS, and an anneal on PET-MAD-S 1.6, 6 runs (100 atoms): 1,119 to 1,245 s each on 4 vCPUs (AMD EPYC).", "r²SCAN+rVV10 relaxation in VASP, 6 runs (100 atoms): 448 to 932 s each on 16 vCPUs (AMD EPYC, Intel Xeon).", "r²SCAN response to a field in VASP, with no result, 2 runs: 104 to 108 s each on 16 vCPUs (AMD EPYC).", "r²SCAN+rVV10 elastic constants in VASP, 6 runs (100 atoms): 775 to 1,178 s each on 16 vCPUs (AMD EPYC, Intel Xeon).", "HSE06 levels in VASP, 4 runs (100 atoms): 145 to 199 s each on 16 vCPUs (AMD EPYC, Intel Xeon).", "r²SCAN optical spectrum in VASP, 4 runs (100 atoms): 341 to 1,039 s each on 16 vCPUs (AMD EPYC, Intel Xeon).", "r²SCAN response to a field in VASP, 2 runs (100 atoms): 3,181 to 6,173 s each on 16 vCPUs (AMD EPYC).", "r²SCAN+rVV10 force constants in VASP, 2 runs (100 atoms): 442 to 639 s each on 16 vCPUs (AMD EPYC, Intel Xeon)."]}